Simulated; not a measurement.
{"formula": "InSbSeS2", "space_group": "P2_1/m", "property": "band gap", "method": {"name": "HSE06, without phonons or spin–orbit coupling, but for the values that name the coupling", "program": "dft", "known_error": "In our tests on 150 semiconductors to which it gave 1 to 4 eV, HSE06 missed the measured gap by 0.3 eV on average, and was up to about 1 eV too narrow in ionic ones."}, "notes": ["HSE06's band edges were sought on its k-mesh, at points where the ground state's bands lie at or near their edges, and where its own levels pointed to a narrower gap. So a place that symmetry doesn't fix is usually taken from those bands, and is only rough.", "The change that spin–orbit coupling makes to the gap is from HSE06 made self-consistent with it.", "Coordinates of k are in the reciprocal axes of the conventional cell."], "values": {"band_gap_eV": 1.72, "gap_type": "indirect", "valence_top_at": "near k = (0.37, 0.45, 0.12)", "conduction_bottom_at": "near k = (0.25, 0, 0.07)", "least_direct_gap_eV": 1.91, "least_direct_gap_at": "near k = (0.41, 0.41, 0.05)", "band_gap_with_spin_orbit_eV": 1.71, "least_direct_gap_with_spin_orbit_eV": 1.86}, "structure": {"cell": {"a": 6.314, "b": 5.334, "c": 7.893, "beta": 99.1}, "sites": [["In", "2e", 0.1233, 0.25, 0.3747], ["Sb", "2e", 0.2368, 0.25, 0.9385], ["Se", "2e", 0.4739, 0.25, 0.2506], ["S", "2e", 0.8897, 0.25, 0.0651], ["S", "2e", 0.9236, 0.25, 0.6166]], "relaxed_in": "r²SCAN+rVV10", "starting_structure": "a calculated one from the Alexandria database"}, "ground_state": {"method": "r²SCAN+rVV10", "program": "dft", "energy_above_hull_meV_per_atom": 123, "band_gap_eV": 1.3, "band_gap_with_spin_orbit_eV": 1.29, "magnetic_order": "none"}, "run_times": {"this_property": ["HSE06 single point with band energies, 2 runs (10 atoms): 12 s (18 k-points, bands at 3 k-points) and 34 s (75 k-points, bands at 15 k-points) on 16 vCPUs (AMD EPYC).", "HSE06+SOC single point with band energies (10 atoms, 18 k-points, bands at 3 k-points): 41 s on 16 vCPUs (AMD EPYC).", "Together these used 23 vCPU-minutes."]}}